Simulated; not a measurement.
{"formula": "Pd2VAl", "space_group": "P4/mmm", "property": "plasma frequency and Fermi velocity", "method": {"name": "r²SCAN", "program": "The DFT code and BoltzTraP2 26.3.1", "known_error": "In our tests on 28 metals, its plasma frequencies missed the measured ones by 13% in the median and were mostly too high, most of all in the magnets Fe and FeSn, at 1.7 and 2.6 times the measured."}, "notes": ["BoltzTraP2 interpolated the bands from 15345 irreducible k-points. The sums over the Fermi surface are at 300 K, without spin–orbit coupling. The plasma frequency is Drude's, unscreened. All electrons are taken to have one mean free path λ, which isn't calculated. Correlations that make electrons heavier are left out.", "These are the figures of the magnetic order that is given, and can change much with that order.", "The remaining notes are on the crystal's structure and ground state.", "r²SCAN can give a metal moments that are too large, or that the real one lacks, and can choose the wrong order."], "values": {"plasma_frequency_eV": 3.58, "rms_fermi_velocity_1e5_m_per_s": 3.85, "resistivity_times_mean_free_path_1e-16_ohm_m2": 16.2, "lowest_plasma_frequency_eV": 3.33, "highest_plasma_frequency_eV": 4.05, "resistivity_times_mean_free_path_along_best_axis_1e-16_ohm_m2": 15.6, "resistivity_times_mean_free_path_along_worst_axis_1e-16_ohm_m2": 16.5}, "structure": {"cell": {"a": 2.831, "c": 7.206}, "sites": [["Pd", "2g", 0, 0, 0.273], ["V", "1c", 0.5, 0.5, 0], ["Al", "1d", 0.5, 0.5, 0.5]], "relaxed_in": "r²SCAN", "starting_structure": "a calculated one from the Alexandria database"}, "ground_state": {"method": "r²SCAN", "program": "dft", "energy_above_hull_meV_per_atom": 43, "magnetic_order": "antiferromagnetic"}, "notes_on_the_results": {"notes": ["The plasma frequency is 3.33 eV in the ab plane and 4.05 along c, with a root mean square of 3.58. On their own k-mesh, these sums have 0.48 states per eV and atom at the Fermi level.", "The resistivity times λ is 16.5 × 10⁻¹⁶ Ω m² in the ab plane and 15.6 along c, with a harmonic mean of 16.2."]}, "run_times": {"this_property": ["r²SCAN single point with band energies, 47 runs (8 atoms, 2,048 k-points, spin-polarised): from 16 s to 58 s (both of those: bands at 731 k-points) on 16 vCPUs, summing to 27 min.", "BoltzTraP2, band interpolation and Boltzmann transport, 5 runs (8 atoms, 12 bands): from 6 s (75 irreducible k-points) to 61 s (2,754 irreducible k-points) on 4 vCPUs (Intel Xeon), summing to 99 s.", "BoltzTraP2, band interpolation and Boltzmann transport, 2 runs (8 atoms, 12 bands): 4.9 min (7,488 irreducible k-points) and 22 min (15,345 irreducible k-points) on 32 vCPUs (AMD EPYC).", "Together these used 22 vCPU-hours."]}}